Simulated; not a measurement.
{"formula": "Sc2CoGaSe", "space_group": "P4/nmm", "property": "orbital make-up of the electronic states", "method": {"name": "r²SCAN, with Löwdin's projections of the states", "program": "our DFT code", "known_error": "In our tests on 61 crystals, our DFT code and VASP agreed within 0.05 eV on a centre and 1 point on a share nine times in ten, but another choice of orbitals often changes a share by 10 to 60% of itself, and typically moves a centre by 0.1 eV, or by 0.3 for an early metal's d and 0.7 for a metal's p."}, "notes": ["Our DFT code projects the states on free atoms' orbitals, made orthogonal by Löwdin's method, and our own script averages over energy, so counts and shares are approximate.", "A shell's centre is the mean energy of the middle 80% of its filled states, over all its element's atoms, and its marks are the means around their 10% and 90% points. Its count includes its share of the bonds, so a formally empty shell has one too.", "Energies are from the Fermi level, and states are counted down to −12 eV, or −17 for Sc 3d, Ga 4s, Ga 4p and Se 4p. A shell may have gaps between its marks, so its centre is a mean and needn't be a level. Weight in a distant band can pull a mark far out, and the centre too.", "Densities of states are of both spins, and are converged to about 5%, except beside narrow peaks and in dips. Those at the Fermi level are averaged over about 0.1 eV, so beside a steep edge they take in its tail.", "The rest of the states lies in shells that aren't named, such as most elements' outer s, or in no orbital, as between the atoms. Most metals' empty p shells aren't projected on, so their neighbours' counts and shares take in part of that weight.", "The d shell of Sc is wide enough to take in part of the neighbours' states, so its weight in the filled states and at the Fermi level can be too high.", "These states are calculated without spin–orbit coupling, which would split Se 4p.", "The remaining notes are on the crystal's structure and ground state.", "r²SCAN can give a metal moments that are too large, or that the real one lacks, and can choose the wrong order."], "structure": {"origin_choice": 2, "cell": {"a": 3.942, "c": 11.632}, "sites": [["Sc", "2c", 0.25, 0.25, 0.1576], ["Sc", "2c", 0.25, 0.25, 0.6289], ["Co", "2a", 0.75, 0.25, 0], ["Ga", "2c", 0.25, 0.25, 0.8772], ["Se", "2c", 0.25, 0.25, 0.3921]], "relaxed_in": "r²SCAN", "starting_structure": "a calculated one from the Alexandria database"}, "values": {"filled_shells": {"Sc 3d": {"electrons_per_atom": 1.9, "centre_eV": -2.42, "lower_mark_eV": -6.8, "upper_mark_eV": -0.3}, "Co 3d": {"electrons_per_atom": 7.8, "centre_eV": -1.96, "lower_mark_eV": -3.4, "upper_mark_eV": -0.8}, "Ga 4s": {"electrons_per_atom": 1.3, "centre_eV": -6.88, "lower_mark_eV": -8.4, "upper_mark_eV": -3.4}, "Ga 4p": {"electrons_per_atom": 2.7, "centre_eV": -2.47, "lower_mark_eV": -5.0, "upper_mark_eV": -0.6}, "Se 4p": {"electrons_per_atom": 4.8, "centre_eV": -4.92, "lower_mark_eV": -6.2, "upper_mark_eV": -3.7}}, "states_at_the_fermi_level_per_eV_per_atom": 0.45, "mean_states_per_eV_per_atom_in_ranges_from_the_fermi_level": {"−1.5 to 0 eV": 0.73, "−0.3 to 0 eV": 0.49, "0 to 0.3 eV": 0.53, "0 to 1.5 eV": 0.9}, "shares_at_the_fermi_level_percent": {"Sc 3d": 57, "Co 3d": 20, "Ga 4p": 13, "Se 4p": 2, "the rest": 8}, "states_at_the_fermi_level_per_eV_per_atom_of_its_element": {"Sc 3d": 0.63, "Co 3d": 0.45, "Ga 4s": 0.008, "Ga 4p": 0.29, "Se 4p": 0.047}}, "ground_state": {"method": "r²SCAN", "program": "our DFT code", "energy_above_hull_meV_per_atom": 18, "magnetic_order": "antiferromagnetic"}, "notes_on_the_results": {"notes": ["Within 1.5 eV of the Fermi level the density of states, per eV and atom and averaged over about 0.1 eV, is highest (1.44) at the upper end of that range. Within 1.5 eV of the Fermi level it is lowest (0.45) at the Fermi level."]}, "run_times": {"this_property": ["Our DFT code, r²SCAN single point with density of states, 3 runs (20 atoms, 867-point k-mesh for the density of states, spin-polarised): from 81 s (243 k-points) to 2.3 min (588 k-points) on 16 vCPUs (AMD EPYC), summing to 5.1 min."]}}